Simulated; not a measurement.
{"formula": "PbYbCuSe3", "space_group": "Pnma", "property": "magnetic ground state among collinear orders", "method": {"name": "r²SCAN", "program": "dft", "known_error": "On compounds of Ce, Yb and the actinides in our tests, it told rightly whether a magnet has a net moment or is an antiferromagnet in 29 of 41, and gave moments to 30 of 43 that have no magnetic order. Its competing phases and elements may have used any of our builds. Put on one zero, their energies agreed within 0.13 meV per atom in nine of ten, but about one magnetic run in fifty ended in another state."}, "notes": ["The moments are spins alone, and a site's is that within a sphere whose radius is about 0.4 of its atom's shortest bond.", "The values with spin–orbit coupling rest on a further run, with no atom moved and the spins started along c. All the others leave it out.", "r²SCAN binds trivalent Yb too weakly, by about 0.6 eV for each Yb atom beyond its usual error, and divalent YbCl₂ by 0.4, in our tests against measurement. It also puts Yb's filled 4f levels too high, which narrows the gap of a compound of divalent Yb or closes it.", "r²SCAN can give a metal moments that are too large, or that the real one lacks, and can choose the wrong order."], "caution": "Some of these results are doubtful; see the notes after them.", "values": {"magnetic_order": "antiferromagnetic", "kind_of_order_is_decided_in_this_method": true, "net_moment_μB_per_formula_unit": 0.0, "site_moments_μB": {"Yb": [0.54, -0.54]}, "with_spin_orbit": {"sizes_of_spin_moments_μB": {"Yb": 0.45}}, "without_it_on_the_same_k_points": {"sizes_of_spin_moments_μB": {"Yb": 0.54}}, "list_of_orders": [{"order": "spins opposed in all of the Yb–Yb pairs at 4.02 Å, half at 5.32 Å and half at 6.92 Å", "energy_meV_per_magnetic_atom": -15.6}, {"order": "the ground state's order (spins opposed in all of the Yb–Yb pairs at 4.02 Å, none at 5.32 Å and half at 6.92 Å)", "energy_meV_per_magnetic_atom": -13.1}, {"order": "spins opposed in all of the Yb–Yb pairs at 4.02 Å, all at 5.32 Å and half at 6.92 Å", "energy_meV_per_magnetic_atom": -12.0}, {"order": "spins opposed in none of the Yb–Yb pairs at 4.02 Å, none at 5.32 Å and all at 6.92 Å", "energy_meV_per_magnetic_atom": -4.6}, {"order": "parallel spins", "energy_meV_per_magnetic_atom": 0}]}, "structure": {"cell": {"a": 10.632, "b": 4.016, "c": 13.605}, "sites": [["Pb", "4c", 0.2226, 0.25, 0.0069], ["Yb", "4c", 0.4818, 0.25, 0.243], ["Cu", "4c", 0.2643, 0.25, 0.7226], ["Se", "4c", 0.091, 0.25, 0.6069], ["Se", "4c", 0.2349, 0.25, 0.327], ["Se", "4c", 0.4509, 0.25, 0.6157]], "relaxed_in": "r²SCAN", "starting_structure": "a calculated one from the Materials Project"}, "ground_state": {"method": "r²SCAN", "program": "dft", "energy_above_hull_meV_per_atom": 13}, "notes_on_the_results": {"notes": ["By their coarse meshes of k-points, the list's energies can be several meV off.", "Spins are opposed in all of the Yb–Yb pairs at 4.02 Å and in none at 5.32 Å. The spins form (010) layers 2.0 Å apart, two up and two down.", "This is the lowest state found from 13 collinear starts. The list's distances and energies, per Yb, are from rougher runs with fewer k-points, on the structure relaxed from parallel spins. With the two compared states relaxed and with the full k-points, this state lies 14.4 meV per Yb below parallel spins. The order that is lowest in the list ends 0.5 meV per Yb above this one. The list leaves out further states, from −3.3 up.", "In its magnetic order, a distortion strains the crystal by up to 0.2%, which is averaged out in the structure that is given.", "With an open 4f shell on Yb, the crystal may really have a gap: in our tests r²SCAN left none in NaYbS₂, to which HSE06 gave 2.2 eV."]}}